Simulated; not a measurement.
{"formula": "Cu2UO2(AsO4)2", "space_group": "C2/m", "property": "electric field gradients and quadrupole couplings", "method": {"name": "r²SCAN+U (U = 3 eV on Cu)", "program": "dft", "known_error": "In our tests on 74 crystals, none a known magnet or with a U, 83 quadrupole couplings lay typically 10% from the measured ones, but small ones can be far off, and in four salts with nearly degenerate d orbitals Fe's Mössbauer splittings were mostly 1.6 to 3 times too large."}, "notes": ["The gradients are for atoms at rest. Vzz is the tensor's principal value of largest size. A coupling is the size of eQVzz/h, for the isotope's tabulated quadrupole moment Q (Stone, IAEA, INDC(NDS)-0833, 2021). A site's number counts its element's sites in the structure's order.", "Spin–orbit coupling is left out, which can move the gradients at and beside U. In our tests it moved some heavy elements' by next to nothing, and Bi's in Bi₂Se₃ by over half.", "The gradients are those of the magnetic state, whose order, uneven filling of the orbitals or slight distortion can give a site a gradient or an asymmetry that the structure's symmetry forbids. Where it makes a site's atoms differ, the largest is given. An NQR line leaves out the hyperfine field of that order, which would split it.", "The remaining notes are on the crystal's structure and ground state.", "In our tests on ten oxides and oxychlorides of divalent Cu, the gap in r²SCAN with a U missed measured ones by 0.4 eV on average, and was from 1.0 too narrow to 0.4 too wide.", "With spin–orbit coupling a gap in r²SCAN+U is usually too narrow, so it needn't be nearer the real one than the gap without.", "r²SCAN+U can choose the wrong magnetic order, or give one to a crystal that really has none."], "caution": "Some of these results are doubtful; see the notes after them.", "values": {"sites": {"Cu": {"Vzz_1e21_V_per_m2": -17.7, "asymmetry": 0.15, "Vzz_axis": "at 87° to its shortest bond (to O)", "isotope": "63Cu", "quadrupole_coupling_size_MHz": 94.1, "highest_NQR_line_MHz": 47.2}, "U": {"Vzz_1e21_V_per_m2": null}, "As": {"Vzz_1e21_V_per_m2": -4.16, "asymmetry": 0.81, "isotope": "75As", "quadrupole_coupling_size_MHz": 31.3, "highest_NQR_line_MHz": 17.3}, "O1": {"Vzz_1e21_V_per_m2": 1.69, "asymmetry": 0.89, "isotope": "17O", "quadrupole_coupling_size_MHz": 1.05, "highest_NQR_line_MHz": 0.283}, "O2": {"Vzz_1e21_V_per_m2": 11.9, "asymmetry": 0.89, "isotope": "17O", "quadrupole_coupling_size_MHz": 7.39, "highest_NQR_line_MHz": 1.99}, "O3": {"Vzz_1e21_V_per_m2": 12.5, "asymmetry": 0.89, "isotope": "17O", "quadrupole_coupling_size_MHz": 7.76, "highest_NQR_line_MHz": 2.09}, "O4": {"Vzz_1e21_V_per_m2": 13.2, "asymmetry": 0.16, "isotope": "17O", "quadrupole_coupling_size_MHz": 8.17, "highest_NQR_line_MHz": 2.44}}}, "structure": {"cell": {"a": 14.676, "b": 5.85, "c": 5.248, "beta": 110.4}, "sites": [["Cu", "4e", 0.25, 0.25, 0], ["U", "2c", 0, 0, 0.5], ["As", "4i", 0.3544, 0, 0.5973], ["O", "4i", 0.1008, 0, 0.8212], ["O", "4i", 0.2745, 0, 0.2686], ["O", "4i", 0.2862, 0, 0.8017], ["O", "8j", 0.0771, 0.2664, 0.3422]], "relaxed_in": "r²SCAN+U (U = 3 eV on Cu)", "starting_structure": "a guess, made by putting other elements into another crystal's structure, and relaxing or resizing it with learned potentials"}, "ground_state": {"method": "r²SCAN+U", "program": "dft", "energy_above_hull_meV_per_atom": 0, "magnetic_order": "antiferromagnetic"}, "notes_on_the_results": {"notes": ["In 10²¹ V/m², Vzz comes out as +72.3 (asymmetry 0.04) at U. That isn't given as a value, since the f shell may be partly filled, and this calculation can't be relied on for which of its orbitals are filled.", "Among the atoms of Cu, Vzz lies along 2 different directions.", "By Löwdin's projections, Cu's d orbitals hold 9.22 electrons, and dxy + dx²−y² − (dxz + dyz)/2 − dz² is −0.70, with z along the axis of Vzz. These counts move charge from anions to cations, so they compare only between sites with like neighbours, and to about 0.03 electron. A positive imbalance makes Vzz more positive, but uneven p orbitals, which aren't counted, often outweigh it.", "Where the asymmetry is near 1, Vzz's sign and axis say little.", "The remaining notes are on the crystal's structure and ground state.", "The electrons with a U may settle in several states, and this is the lowest that a search found in this cell.", "The ground state's band edges weren't searched for again with spin–orbit coupling, so its gap with that may be too wide."]}, "run_times": {"this_property": ["r²SCAN+U single point with electric field gradients (30 atoms, 120 k-points, spin-polarised): 71 s on 16 vCPUs (Intel Xeon).", "r²SCAN+U single point (30 atoms, 120 k-points, spin-polarised): 75 s on 16 vCPUs (Intel Xeon).", "Together these used 39 vCPU-minutes."]}}